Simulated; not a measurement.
{"series": "Ta(N(CH3)2)5*, on the clean faces of conductors", "what_changes": "the face", "about": "These values are gathered from the members' own records, and the series may have further members that aren't given here. A pair of members is compared in the methods that have both. The methods disagree on it if two put it in opposite orders, each by more than any stated margin, and it's otherwise too close to tell if one is within that margin. Signs are counted likewise. A percentage is null where the mean size is within the margin. Agreement between methods doesn't show that they're right.", "quantities": [{"quantity": "the energy of Ta(N(CH3)2)5(g) → Ta(N(CH3)2)5*, in eV", "methods_and_checks": ["Plane-wave PAW DFT. rev-vdW-DF2 made the structures and vibrations, from starts that learned potentials proposed, and r²SCAN+rVV10, optB88-vdW and RPBE are single points on those structures. optB88-vdW is close kin to rev-vdW-DF2, so their agreement shows little, and RPBE has no dispersion, so it binds large fragments too weakly. A star marks what is adsorbed. Each fragment is alone in its cell on a clean face, where a film that grows is crowded and rough. Energies are electronic, with no zero-point energy unless they say so. Against 9 binding energies of H, O and small molecules on Ru, Rh and Ir, derived from measurements, the mean absolute error was 0.33 eV (29% of the mean size) in rev-vdW-DF2, 0.49 (43%) in r²SCAN+rVV10, 0.33 (29%) in optB88-vdW and 0.29 (25%) in RPBE. In rev-vdW-DF2, all of them were too strong. RPBE's error is mostly that of NH₃ and two alkanes, which it binds too weakly or not at all. In rev-vdW-DF2, 7 differences between them of over 0.2 eV (0.61 on average) were 25% off, and 100% had the right sign. So rev-vdW-DF2 missed our pass mark (0.2 eV and 25%, with differences under 50% off and 85% right in sign). Trends between faces are barely tested. No measured case had a halogen, a precursor or a large ligand, or was on Mo or a compound. In all 26 whole reactions that were checked against tabulated enthalpies (of metal halides, carbonyls and RuO₄), all four methods put the way from the gaseous precursor to the film too far uphill, by a mean 1.6 to 1.9 eV a molecule (47% to 57% of the mean size). Their spread doesn't show this error, and how it's shared among the steps is unknown."], "members": [{"member": "Al₃Ta(110)", "rev-vdW-DF2": -0.87, "r²SCAN+rVV10": -0.88, "optB88-vdW": -1.06, "RPBE": 0.44}, {"member": "TaSi₂(10-12)", "rev-vdW-DF2": -0.98, "r²SCAN+rVV10": -1.02, "optB88-vdW": -1.19, "RPBE": 0.63}, {"member": "ε-TaN(10-11)", "note": "In DFT 2 of its 4 starts didn't stay whole, and the lowest of those became Ta(N(CH3)2)4* + N(CH3)2*, so this minimum may be a high and short-lived one, whose energy is no guide to how strongly the face binds it.", "rev-vdW-DF2": -2.66, "r²SCAN+rVV10": -3.18, "optB88-vdW": -2.83, "RPBE": 0.66}], "agreement": {"margin": 0.05, "all methods but RPBE": {"on_each_member's_sign": {"agree": 3, "disagree": 0}, "on_each_pair's_order": {"agree": 3, "disagree": 0}}, "all methods": {"on_each_member's_sign": {"agree": 0, "disagree": 3}, "on_each_pair's_order": {"agree": 0, "disagree": 2, "too_close_to_tell": 1}}, "r²SCAN+rVV10 against rev-vdW-DF2": {"on_each_member's_sign": {"agree": 3, "disagree": 0}, "on_each_pair's_order": {"agree": 3, "disagree": 0}, "mean_difference": -0.19, "mean_absolute_difference_as_percent_of_the_mean_size": 12.6, "mean_absolute_difference_in_changes_between_members_as_percent_of_their_mean_size": 28.5}, "optB88-vdW against rev-vdW-DF2": {"on_each_member's_sign": {"agree": 3, "disagree": 0}, "on_each_pair's_order": {"agree": 3, "disagree": 0}, "mean_difference": -0.19, "mean_absolute_difference_as_percent_of_the_mean_size": 12.6, "mean_absolute_difference_in_changes_between_members_as_percent_of_their_mean_size": 2.2}, "RPBE against rev-vdW-DF2": {"on_each_member's_sign": {"agree": 0, "disagree": 3}, "on_each_pair's_order": {"agree": 0, "disagree": 2, "too_close_to_tell": 1}, "mean_difference": 2.08, "mean_absolute_difference_as_percent_of_the_mean_size": 138.4, "mean_absolute_difference_in_changes_between_members_as_percent_of_their_mean_size": 112.3}}}]}